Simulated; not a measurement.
{"material": "amorphous Hf₀.₈Zr₀.₂O₂ on GaN", "family": "amorphous insulators on GaN and silicon carbide", "design": {"channel": "GaN", "host": "Hf", "guest": "Zr", "share": 0.2, "nitrogen": 0}, "what": "one cell of amorphous Hf₀.₈Zr₀.₂O₂", "formula": "Hf28Zr7O70", "method": "Quenched from the melt with the learned potential PET-MAD, which also gave the vibrations, and relaxed with its cell in r²SCAN (our DFT code). The gap with vibrations is from one snapshot, so its difference from the gap at rest is noisy. A gap is at Γ. It passes over one filled level for every 20 anions, and up to as many empty ones that are spread over fewer than ten atoms. The optical permittivity is from r²SCAN in VASP.", "check_against_measurements": {"summary": "Barriers for holes were compared with 18 photoemission values from three groups, mostly of simple oxides on GaN. A change of insulator within one group's values was 0.63 eV off, against 1.03 eV for predicting no change, but among the metal oxides alone it was hardly better than predicting no change. Barriers for electrons failed the same check (1.6 eV off, no better than no change), and oxynitrides, the interface's own dipole and the other properties are unchecked.", "properties": {"barrier for holes": {"bar": "missed, with an error in a change of 0.63 eV, where 0.5 was allowed and predicting no change gives 1.03", "least_change_taken_as_resolved": "0.65 eV"}}, "failed": {"barrier for electrons": "an error in a change of 1.63 eV, against a bar of 0.50 and 1.60 for predicting no change"}}, "caveats": ["The hybrid's gaps of these glasses can miss those of real films by about 2 eV either way. Silica's is 9.9 eV against a measured 8.9 (Afanas'ev and Stesmans, 2000), and MgO's barriers on GaN are 2.3 eV for holes and 0.1 for electrons, against a measured 1.2 and 2.8 (Supardan and colleagues, 2019)."], "caution": "Some of these results are doubtful; see the notes after them.", "quench_ps": 14.1, "partly_crystallised": false, "density_g_cm3": 8.411, "optical_permittivity_zz": 4.319, "gap_ev": {"r2scan": 4.643, "hse06": 5.758, "dielectric_dependent_pbe0": 6.345, "dielectric_dependent_pbe0_with_vibrations": 6.148}, "cations": {"Hf": {"anions_around": 6.536, "median_bond_angstrom": 2.115}, "Zr": {"anions_around": 6.286, "median_bond_angstrom": 2.119}}, "largest_force_left_ev_angstrom": 0.059, "structure_from_learned_potential": {"lattice_angstrom": [[11.029, 0.0, 0.0], [0.0, 11.029, 0.0], [0.0, 0.0, 11.029]], "sites_fractional": [["O", 0.0661, 0.5454, 0.4346], ["Hf", 0.388, 0.4166, 0.2852], ["Hf", 0.8873, 0.9144, 0.9801], ["O", 0.5476, 0.4693, 0.1642], ["Hf", 0.5006, 0.7342, 0.7787], ["Hf", 0.8492, 0.0223, 0.4131], ["O", 0.3343, 0.0072, 0.9712], ["O", 0.4492, 0.3973, 0.8915], ["O", 0.6344, 0.0508, 0.7572], ["O", 0.2657, 0.5697, 0.6547], ["O", 0.4572, 0.2571, 0.2096], ["O", 0.9726, 0.606, 0.8926], ["O", 0.2355, 0.3053, 0.6724], ["Zr", 0.6115, 0.3053, 0.0899], ["O", 0.2261, 0.0605, 0.2219], ["Zr", 0.7907, 0.0882, 0.6907], ["Hf", 0.7254, 0.7873, 0.5296], ["Hf", 0.4147, 0.555, 0.9978], ["Hf", 0.1109, 0.1559, 0.6243], ["Hf", 0.3182, 0.8819, 0.5761], ["O", 0.7429, 0.3798, 0.3424], ["O", 0.0042, 0.4763, 0.117], ["O", 0.9882, 0.0325, 0.2582], ["O", 0.3414, 0.6529, 0.868], ["O", 0.1562, 0.1495, 0.8291], ["Hf", 0.6565, 0.5535, 0.3071], ["Hf", 0.2048, 0.9517, 0.8463], ["O", 0.7735, 0.1649, 0.5141], ["O", 0.0256, 0.332, 0.5414], ["Zr", 0.124, 0.1651, 0.3343], ["O", 0.4212, 0.038, 0.5585], ["O", 0.5803, 0.6133, 0.9136], ["O", 0.2371, 0.1774, 0.4809], ["O", 0.5314, 0.5657, 0.6961], ["O", 0.9746, 0.2767, 0.309], ["Hf", 0.1595, 0.6065, 0.8127], ["O", 0.2663, 0.8111, 0.1751], ["Hf", 0.3955, 0.2178, 0.5836], ["Hf", 0.8669, 0.7439, 0.2135], ["O", 0.7822, 0.5137, 0.7799], ["O", 0.6247, 0.725, 0.2367], ["O", 0.4048, 0.6165, 0.3436], ["O", 0.9089, 0.0096, 0.8199], ["Hf", 0.8486, 0.6782, 0.771], ["Hf", 0.9159, 0.4282, 0.3949], ["O", 0.166, 0.7964, 0.5207], ["O", 0.7909, 0.7834, 0.903], ["O", 0.477, 0.9811, 0.2158], ["O", 0.7266, 0.2954, 0.7042], ["Hf", 0.2986, 0.2913, 0.8565], ["O", 0.542, 0.4434, 0.4088], ["O", 0.8452, 0.5937, 0.3298], ["O", 0.7515, 0.1035, 0.2811], ["O", 0.0188, 0.0849, 0.4803], ["O", 0.2009, 0.448, 0.9171], ["Hf", 0.8777, 0.1789, 0.1791], ["O", 0.8143, 0.4393, 0.5457], ["Hf", 0.4971, 0.0259, 0.8651], ["Hf", 0.666, 0.3154, 0.5049], ["O", 0.2812, 0.2476, 0.0288], ["O", 0.7667, 0.8691, 0.1179], ["O", 0.043, 0.2279, 0.0791], ["Hf", 0.6083, 0.4263, 0.7849], ["O", 0.078, 0.9807, 0.9899], ["O", 0.0429, 0.5121, 0.6947], ["O", 0.4617, 0.7074, 0.0852], ["O", 0.3057, 0.4934, 0.1367], ["O", 0.3793, 0.8968, 0.7659], ["O", 0.6256, 0.6449, 0.4688], ["O", 0.4068, 0.1694, 0.767], ["Hf", 0.5134, 0.0233, 0.3921], ["Zr", 0.8685, 0.4787, 0.9992], ["Hf", 0.1693, 0.4518, 0.5602], ["O", 0.6518, 0.9329, 0.4427], ["O", 0.6792, 0.3908, 0.9494], ["O", 0.855, 0.8307, 0.386], ["O", 0.8285, 0.9472, 0.5873], ["O", 0.3905, 0.8798, 0.404], ["O", 0.9338, 0.3433, 0.885], ["O", 0.1376, 0.7864, 0.818], ["O", 0.9521, 0.1998, 0.7131], ["O", 0.5592, 0.8593, 0.9163], ["O", 0.431, 0.7413, 0.6003], ["Hf", 0.6418, 0.7442, 0.0418], ["Hf", 0.4232, 0.7751, 0.2532], ["Hf", 0.3784, 0.1087, 0.1209], ["Zr", 0.1183, 0.9015, 0.1684], ["O", 0.5349, 0.1473, 0.0069], ["O", 0.3276, 0.4219, 0.4683], ["O", 0.9844, 0.7962, 0.0801], ["O", 0.5263, 0.2015, 0.4461], ["O", 0.2158, 0.3231, 0.2683], ["O", 0.6762, 0.7567, 0.7009], ["Hf", 0.4504, 0.5642, 0.5319], ["Hf", 0.9043, 0.3804, 0.6965], ["O", 0.1873, 0.995, 0.6644], ["O", 0.8901, 0.71, 0.5946], ["Hf", 0.1547, 0.379, 0.0997], ["O", 0.5175, 0.3529, 0.6268], ["Zr", 0.9895, 0.1651, 0.9099], ["Zr", 0.0224, 0.7245, 0.4587], ["O", 0.7904, 0.326, 0.1223], ["O", 0.8491, 0.0931, 0.0216], ["O", 0.0444, 0.7718, 0.2863], ["O", 0.7776, 0.616, 0.095]]}, "structure_after_r2scan": {"lattice_angstrom": [[10.829, -0.056, 0.038], [-0.056, 10.939, -0.041], [0.038, -0.041, 11.261]], "sites_fractional": [["O", 0.0723, 0.5467, 0.4383], ["Hf", 0.3861, 0.4184, 0.2855], ["Hf", 0.8852, 0.9108, 0.9814], ["O", 0.5449, 0.4738, 0.1641], ["Hf", 0.5028, 0.735, 0.7788], ["Hf", 0.8473, 0.0196, 0.4165], ["O", 0.3303, 0.0039, 0.9687], ["O", 0.4605, 0.3884, 0.9081], ["O", 0.6301, 0.0406, 0.7499], ["O", 0.2678, 0.5752, 0.6559], ["O", 0.4515, 0.2582, 0.2015], ["O", 0.9775, 0.6032, 0.8951], ["O", 0.2357, 0.3065, 0.6752], ["Zr", 0.5949, 0.3149, 0.0701], ["O", 0.2242, 0.0638, 0.2214], ["Zr", 0.7893, 0.087, 0.6905], ["Hf", 0.7258, 0.7852, 0.5346], ["Hf", 0.4056, 0.5561, 0.996], ["Hf", 0.1104, 0.1543, 0.6225], ["Hf", 0.3267, 0.8843, 0.5741], ["O", 0.7478, 0.38, 0.3443], ["O", 0.002, 0.4729, 0.1169], ["O", 0.9829, 0.032, 0.261], ["O", 0.3393, 0.6612, 0.8692], ["O", 0.1554, 0.1486, 0.8324], ["Hf", 0.66, 0.5514, 0.3014], ["Hf", 0.2006, 0.9518, 0.8435], ["O", 0.7704, 0.1639, 0.5174], ["O", 0.0261, 0.3315, 0.5423], ["Zr", 0.1214, 0.1652, 0.3364], ["O", 0.4284, 0.0416, 0.5551], ["O", 0.5762, 0.6112, 0.9129], ["O", 0.2373, 0.1801, 0.4809], ["O", 0.5269, 0.565, 0.6997], ["O", 0.9687, 0.274, 0.3105], ["Hf", 0.1614, 0.6082, 0.8119], ["O", 0.2674, 0.8148, 0.1758], ["Hf", 0.3967, 0.2203, 0.5819], ["Hf", 0.864, 0.7461, 0.216], ["O", 0.7849, 0.5198, 0.7707], ["O", 0.6235, 0.7254, 0.2391], ["O", 0.3998, 0.6172, 0.3469], ["O", 0.9011, 0.0102, 0.825], ["Hf", 0.8602, 0.6818, 0.7663], ["Hf", 0.9202, 0.4288, 0.3985], ["O", 0.1718, 0.8007, 0.5158], ["O", 0.7944, 0.7724, 0.9055], ["O", 0.4791, 0.9831, 0.2154], ["O", 0.7269, 0.2933, 0.7114], ["Hf", 0.2974, 0.2868, 0.8576], ["O", 0.542, 0.4433, 0.4019], ["O", 0.8521, 0.5931, 0.3282], ["O", 0.74, 0.0961, 0.2907], ["O", 0.019, 0.084, 0.4806], ["O", 0.2136, 0.4537, 0.9195], ["Hf", 0.864, 0.177, 0.1837], ["O", 0.8153, 0.4371, 0.5466], ["Hf", 0.496, 0.0237, 0.8638], ["Hf", 0.6671, 0.3168, 0.4989], ["O", 0.2774, 0.2449, 0.0267], ["O", 0.7626, 0.8676, 0.1162], ["O", 0.0343, 0.2273, 0.0813], ["Hf", 0.6127, 0.4299, 0.7862], ["O", 0.0757, 0.9782, 0.988], ["O", 0.0409, 0.5151, 0.6958], ["O", 0.4587, 0.7056, 0.0865], ["O", 0.3033, 0.4945, 0.1388], ["O", 0.379, 0.8967, 0.764], ["O", 0.6311, 0.6397, 0.4674], ["O", 0.4107, 0.1728, 0.766], ["Hf", 0.5236, 0.0276, 0.3867], ["Zr", 0.8721, 0.484, 0.9958], ["Hf", 0.1719, 0.4539, 0.5635], ["O", 0.6534, 0.9312, 0.451], ["O", 0.6946, 0.4018, 0.9443], ["O", 0.8541, 0.829, 0.3883], ["O", 0.8344, 0.9465, 0.5893], ["O", 0.3976, 0.8818, 0.4029], ["O", 0.9385, 0.3451, 0.8835], ["O", 0.1232, 0.7869, 0.8094], ["O", 0.9538, 0.1979, 0.7144], ["O", 0.5607, 0.8581, 0.9164], ["O", 0.4435, 0.7456, 0.5987], ["Hf", 0.6397, 0.7401, 0.0411], ["Hf", 0.4236, 0.7733, 0.2558], ["Hf", 0.379, 0.1036, 0.1191], ["Zr", 0.117, 0.9037, 0.1672], ["O", 0.5329, 0.1443, 0.002], ["O", 0.3285, 0.421, 0.4703], ["O", 0.9824, 0.7938, 0.0827], ["O", 0.5227, 0.2069, 0.4396], ["O", 0.2105, 0.3254, 0.2689], ["O", 0.6843, 0.7537, 0.7044], ["Hf", 0.4574, 0.5639, 0.5314], ["Hf", 0.9039, 0.3785, 0.6965], ["O", 0.1908, 0.9971, 0.6645], ["O", 0.8948, 0.7099, 0.5901], ["Hf", 0.1548, 0.3758, 0.102], ["O", 0.522, 0.3587, 0.6206], ["Zr", 0.9844, 0.1653, 0.9145], ["Zr", 0.0259, 0.7269, 0.4539], ["O", 0.7665, 0.3142, 0.1254], ["O", 0.8459, 0.0889, 0.0277], ["O", 0.0459, 0.7756, 0.285], ["O", 0.7753, 0.6128, 0.1021]]}, "notes_on_the_results": {"known_limit": "Against 12 measured cases on GaN and SiC, ten of this method's conduction edges were within about 0.8 eV, as often high as low. MgO's was about 3 eV too low, and that of an oxide of Al and Ti 1.5 eV too high. So a change in the barrier for electrons between insulators was no better than predicting none. "}, "run_times": ["r²SCAN and HSE06 on the channel's crystal in our DFT code (4 atoms): 11 s on 16 vCPUs (Intel Xeon).", "melt, quench and vibrations of the glass with PET-MAD, 6 runs (105 atoms): 1,433 to 2,146 s each on 4 vCPUs (AMD EPYC).", "r²SCAN relaxation of the glass in our DFT code, 6 runs (105 atoms): 159 to 619 s each on 16 vCPUs (AMD EPYC, Intel Xeon).", "levels of the glass in our DFT code, once with HSE06 and twice with dielectric-dependent PBE0, 6 runs (105 atoms): 418 to 557 s each on 16 vCPUs (AMD EPYC).", "melt and quench of the insulator on the channel with PET-MAD, 10 runs (282 atoms): 700 to 2,130 s each on 16 vCPUs (AMD EPYC, Intel Xeon).", "r²SCAN relaxation of the stack in our DFT code, 10 runs (372 atoms): 416 to 819 s each on 16 vCPUs (AMD EPYC, Intel Xeon)."]}